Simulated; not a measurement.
{"formula": "BaOs2F12", "space_group": "P-1", "property": "electric field gradients and quadrupole couplings", "method": {"name": "r²SCAN+rVV10", "program": "dft", "known_error": "These runs use the DFT code's usual PAW data, as the ground state did."}, "notes": ["The gradients are for atoms at rest. Vzz is the tensor's principal value of largest size. A coupling is the size of eQVzz/h, for the isotope's tabulated quadrupole moment Q (Stone, IAEA, INDC(NDS)-0833, 2021). A site's number counts its element's sites in the structure's order.", "Spin–orbit coupling is left out, which can move the gradients at and beside Os. In our tests it moved some heavy elements' by next to nothing, and Bi's in Bi₂Se₃ by over half.", "We haven't compared a gradient at Os with measurement, so the known error doesn't cover it.", "The gradients are those of the magnetic state, whose order, uneven filling of the orbitals or slight distortion can give a site a gradient or an asymmetry that the structure's symmetry forbids. Where it makes a site's atoms differ, the largest is given. An NQR line leaves out the hyperfine field of that order, which would split it.", "The gradient at Os depends on how its open d shell is filled, which spin–orbit coupling, left out here, can change. In our tests on four salts of Fe with nearly degenerate d orbitals, the splittings were mostly 1.6 to 3 times too large.", "The remaining notes are on the crystal's structure and ground state.", "Without a U, the gap in r²SCAN+rVV10 of a compound with moments on an open d shell can be several times too narrow.", "With spin–orbit coupling a gap in r²SCAN+rVV10 is usually too narrow, so it needn't be nearer the real one than the gap without.", "The magnetic orders were compared without spin–orbit coupling, which is strong on Os, and can change which is lowest.", "r²SCAN+rVV10 can choose the wrong magnetic order, or give one to a crystal that really has none."], "values": {"sites": {"Ba": {"Vzz_1e21_V_per_m2": 3.98, "asymmetry": 0.54, "isotope": "137Ba", "quadrupole_coupling_size_MHz": 22.7, "highest_NQR_line_MHz": 11.9}, "Os": {"Vzz_1e21_V_per_m2": -2.64, "asymmetry": 0.66, "Vzz_axis": "at 45° to its shortest bond (to F)", "isotope": "189Os", "quadrupole_coupling_size_MHz": 54.8, "highest_NQR_line_MHz": 29.3}, "F1": {"Vzz_1e21_V_per_m2": 12.6, "asymmetry": 0.25}, "F2": {"Vzz_1e21_V_per_m2": 13.9, "asymmetry": 0.17}, "F3": {"Vzz_1e21_V_per_m2": 14.5, "asymmetry": 0.01}, "F4": {"Vzz_1e21_V_per_m2": 14.6, "asymmetry": 0.03}, "F5": {"Vzz_1e21_V_per_m2": 14.1, "asymmetry": 0.06}, "F6": {"Vzz_1e21_V_per_m2": 12.4, "asymmetry": 0.24}}}, "structure": {"cell": {"a": 4.885, "b": 4.893, "c": 8.871, "alpha": 101.99, "beta": 92.09, "gamma": 97.3}, "sites": [["Ba", "1a", 0, 0, 0], ["Os", "2i", 0.3971, 0.3132, 0.7238], ["F", "2i", 0.1118, 0.4643, 0.8498], ["F", "2i", 0.1689, 0.9633, 0.6983], ["F", "2i", 0.2419, 0.3976, 0.55], ["F", "2i", 0.3204, 0.8436, 0.3801], ["F", "2i", 0.38, 0.3298, 0.2227], ["F", "2i", 0.4617, 0.7792, 0.0878]], "relaxed_in": "r²SCAN+rVV10", "starting_structure": "a calculated one from the Open Quantum Materials Database"}, "ground_state": {"method": "r²SCAN+rVV10", "program": "dft", "energy_above_hull_meV_per_atom": 0, "magnetic_order": "antiferromagnetic"}, "notes_on_the_results": {"notes": ["By Löwdin's projections in the DFT code, Os's d orbitals hold 5.37 electrons, and dxy + dx²−y² − (dxz + dyz)/2 − dz² is +0.01, with z along the axis of Vzz. These counts move charge from anions to cations, so they compare only between sites with like neighbours, and to about 0.03 electron. A positive imbalance makes Vzz more positive, but uneven p orbitals, which aren't counted, often outweigh it.", "The remaining notes are on the crystal's structure and ground state.", "The crystal's relaxation began in space group P1 with 15 atoms in the primitive cell, and ended within 0.03 Å of the higher symmetry of space group P-1."]}, "run_times": {"this_property": ["r²SCAN+rVV10 single point with electric field gradients (30 atoms, 96 k-points, spin-polarised): 42 s on 16 vCPUs (Intel Xeon).", "r²SCAN+rVV10 single point (30 atoms, 96 k-points, spin-polarised): 2.0 min on 16 vCPUs (Intel Xeon).", "Together these used 44 vCPU-minutes."]}}